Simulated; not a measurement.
{"formula": "NbCo10B3", "space_group": "Fm-3m", "property": "orbital make-up of the electronic states", "method": {"name": "r²SCAN, with Löwdin's projections of the states", "program": "our DFT code", "known_error": "In our tests on 61 crystals, our DFT code and VASP agreed within 0.05 eV on a centre and 1 point on a share nine times in ten, but another choice of orbitals often changes a share by 10 to 60% of itself, and typically moves a centre by 0.1 eV, or by 0.3 for an early metal's d and 0.7 for a metal's p."}, "notes": ["Our DFT code projects the states on free atoms' orbitals, made orthogonal by Löwdin's method, and our own script averages over energy, so counts and shares are approximate.", "A shell's centre is the mean energy of the middle 80% of its filled states, over all its element's atoms, and its marks are the means around their 10% and 90% points. Its count includes its share of the bonds, so a formally empty shell has one too.", "Energies are from the Fermi level, and states are counted down to −12 eV, or −17 for Nb 4d and B 2p. A shell may have gaps between its marks, so its centre is a mean and needn't be a level. Weight in a distant band can pull a mark far out, and the centre too.", "Densities of states are of both spins, and are converged to about 5%, except beside narrow peaks and in dips. Those at the Fermi level are averaged over about 0.1 eV, so beside a steep edge they take in its tail.", "The rest of the states lies in shells that aren't named, such as most elements' outer s, or in no orbital, as between the atoms. Most metals' empty p shells aren't projected on, so their neighbours' counts and shares take in part of that weight.", "The remaining notes are on the crystal's structure and ground state.", "r²SCAN puts the magnetic metals Cr, Fe and Co too low in energy beside many of their compounds, so one that has been made can seem unstable, most of all where that element is among its competing phases.", "r²SCAN can give a metal moments that are too large, or that the real one lacks, and can choose the wrong order."], "structure": {"cell": {"a": 10.41}, "sites": [["Nb", "8c", 0.25, 0.25, 0.25], ["Co", "32f", 0.3836, 0.3836, 0.3836], ["Co", "48h", 0, 0.1706, 0.1706], ["B", "24e", 0.2736, 0, 0]], "relaxed_in": "r²SCAN", "starting_structure": "a calculated one from the Alexandria database"}, "values": {"filled_shells": {"Nb 4d": {"electrons_per_atom": 4.3, "centre_eV": -3.19, "lower_mark_eV": -5.4, "upper_mark_eV": -1.0}, "Co 3d": {"electrons_per_atom": 7.8, "centre_eV": -2.45, "lower_mark_eV": -4.7, "upper_mark_eV": -0.6}, "B 2p": {"electrons_per_atom": 2.9, "centre_eV": -4.51, "lower_mark_eV": -6.6, "upper_mark_eV": -1.9}}, "states_at_the_fermi_level_per_eV_per_atom": 0.36, "mean_states_per_eV_per_atom_in_ranges_from_the_fermi_level": {"−1.5 to 0 eV": 1.15, "−0.3 to 0 eV": 0.87, "0 to 0.3 eV": 0.62, "0 to 1.5 eV": 0.67}, "shares_at_the_fermi_level_percent": {"Co 3d": 72, "B 2p": 8, "Nb 4d": 6, "the rest": 14}, "states_at_the_fermi_level_per_eV_per_atom_of_its_element": {"Nb 4d": 0.32, "Co 3d": 0.37, "B 2p": 0.13}}, "ground_state": {"method": "r²SCAN", "program": "our DFT code", "energy_above_hull_meV_per_atom": 60, "magnetic_order": "ferromagnetic"}, "notes_on_the_results": {"notes": ["Within 1.5 eV of the Fermi level the density of states, per eV and atom and averaged over about 0.1 eV, is highest (1.64) at the lower end of that range. Within 1.5 eV of the Fermi level it is lowest (0.36) at +0.05 eV."]}, "run_times": {"this_property": ["Our DFT code, r²SCAN single point with density of states (28 atoms, 6×6×6 k-mesh, 11×11×11 k-mesh for the density of states, spin-polarised): 94 s on 16 vCPUs (Intel Xeon)."]}}